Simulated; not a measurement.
{"material": "amorphous Be₀.₇La₀.₃O₁.₁₅ on GaN", "family": "amorphous insulators on GaN and silicon carbide", "design": {"channel": "GaN", "host": "Be", "guest": "La", "share": 0.3, "nitrogen": 0}, "what": "one periodic stack of amorphous Be₀.₇La₀.₃O₁.₁₅ and GaN(0001), with two interfaces", "formula": "Be42Ga120La18H18N120O78", "method": "Quenched from the melt with the learned potential PET-MAD, and partly relaxed in r²SCAN with the channel's inner planes held. The barriers use this stack's line-up, HSE06 edges for the channel, and dielectric-dependent PBE0 edges for the vibrating glass. The channel is two mirrored halves, whose backs are capped with hydrogen and face each other across a gap.", "check_against_measurements": {"summary": "Barriers for holes were compared with 18 photoemission values from three groups, mostly of simple oxides on GaN. A change of insulator within one group's values was 0.63 eV off, against 1.03 eV for predicting no change, but among the metal oxides alone it was hardly better than predicting no change. Barriers for electrons failed the same check (1.6 eV off, no better than no change), and oxynitrides, the interface's own dipole and the other properties are unchecked.", "properties": {"barrier for holes": {"bar": "missed, with an error in a change of 0.63 eV, where 0.5 was allowed and predicting no change gives 1.03", "least_change_taken_as_resolved": "0.65 eV"}}, "failed": {"barrier for electrons": "an error in a change of 1.63 eV, against a bar of 0.50 and 1.60 for predicting no change"}}, "known_limit": "Against 12 measured cases on GaN and SiC, ten of this method's conduction edges were within about 0.8 eV, as often high as low. MgO's was about 3 eV too low, and that of an oxide of Al and Ti 1.5 eV too high. So a change in the barrier for electrons between insulators was no better than predicting none.", "caveats": ["By our own rule, a cell is partly crystallised if its cations' strongest Bragg peak is over half a perfect crystal's. Glassy ones have 0.15 to 0.4 of it, and some lie between.", "The hybrid's gaps of these glasses can miss those of real films by about 2 eV either way. Silica's is 9.9 eV against a measured 8.9 (Afanas'ev and Stesmans, 2000), and MgO's barriers on GaN are 2.3 eV for holes and 0.1 for electrons, against a measured 1.2 and 2.8 (Supardan and colleagues, 2019)."], "quench_ps": 13.8, "partly_crystallised": false, "strongest_bragg_peak_of_the_cations": 0.141, "barriers_ev": {"electrons": 2.01, "holes": 1.414}, "r2scan_gap_at_one_k_point_ev": 2.426, "largest_force_left_ev_angstrom": 0.179, "structure_from_learned_potential": {"lattice_angstrom": [[9.567, 5.524, 0.0], [-9.567, 5.524, 0.0], [0.0, 0.0, 45.454]], "sites_fractional": [["Ga", 0.9933, 0.4932, 0.6166], ["Ga", 0.1609, 0.8316, 0.6185], ["Ga", 0.9983, 0.9962, 0.6153], ["Ga", 0.1636, 0.3258, 0.6175], ["Ga", 0.3279, 0.6659, 0.6171], ["Ga", 0.3281, 0.161, 0.6172], ["Ga", 0.4971, 0.5073, 0.6159], ["Ga", 0.6625, 0.8301, 0.6177], ["Ga", 0.4976, 0.9985, 0.617], ["Ga", 0.6689, 0.3311, 0.6196], ["Ga", 0.8331, 0.6649, 0.615], ["Ga", 0.8288, 0.1626, 0.6165], ["N", 0.1606, 0.6648, 0.6043], ["N", 0.3297, 0.9956, 0.6038], ["N", 0.1648, 0.1639, 0.6019], ["N", 0.3257, 0.4972, 0.603], ["N", 0.4957, 0.8303, 0.6028], ["N", 0.499, 0.3343, 0.6061], ["N", 0.6674, 0.6684, 0.6022], ["N", 0.8298, 0.9961, 0.6034], ["N", 0.6632, 0.1655, 0.6028], ["N", 0.8296, 0.4953, 0.6023], ["N", 0.9994, 0.8312, 0.6017], ["N", 0.9982, 0.3273, 0.6031], ["Ga", 0.1658, 0.6668, 0.5606], ["Ga", 0.3327, 0.9991, 0.5604], ["Ga", 0.1666, 0.1668, 0.5597], ["Ga", 0.3319, 0.4995, 0.5601], ["Ga", 0.4997, 0.833, 0.5602], ["Ga", 0.5006, 0.3334, 0.5613], ["Ga", 0.6672, 0.6677, 0.5596], ["Ga", 0.8326, 0.9993, 0.5602], ["Ga", 0.6663, 0.167, 0.5602], ["Ga", 0.8326, 0.4987, 0.5599], ["Ga", 0.0005, 0.8331, 0.5595], ["Ga", 0.0001, 0.3323, 0.5602], ["N", 0.0, 0.5, 0.5461], ["N", 0.1667, 0.8333, 0.5461], ["N", 0.0, 0.0, 0.5461], ["N", 0.1667, 0.3333, 0.5461], ["N", 0.3333, 0.6667, 0.5461], ["N", 0.3333, 0.1667, 0.5461], ["N", 0.5, 0.5, 0.5461], ["N", 0.6667, 0.8333, 0.5461], ["N", 0.5, 0.0, 0.5461], ["N", 0.6667, 0.3333, 0.5461], ["N", 0.8333, 0.6667, 0.5461], ["N", 0.8333, 0.1667, 0.5461], ["Ga", 0.0, 0.5, 0.503], ["Ga", 0.1667, 0.8333, 0.503], ["Ga", 0.0, 0.0, 0.503], ["Ga", 0.1667, 0.3333, 0.503], ["Ga", 0.3333, 0.6667, 0.503], ["Ga", 0.3333, 0.1667, 0.503], ["Ga", 0.5, 0.5, 0.503], ["Ga", 0.6667, 0.8333, 0.503], ["Ga", 0.5, 0.0, 0.503], ["Ga", 0.6667, 0.3333, 0.503], ["Ga", 0.8333, 0.6667, 0.503], ["Ga", 0.8333, 0.1667, 0.503], ["N", 0.1667, 0.6667, 0.4889], ["N", 0.3333, 1.0, 0.4889], ["N", 0.1667, 0.1667, 0.4889], ["N", 0.3333, 0.5, 0.4889], ["N", 0.5, 0.8333, 0.4889], ["N", 0.5, 0.3333, 0.4889], ["N", 0.6667, 0.6667, 0.4889], ["N", 0.8333, 1.0, 0.4889], ["N", 0.6667, 0.1667, 0.4889], ["N", 0.8333, 0.5, 0.4889], ["N", 0.0, 0.8333, 0.4889], ["N", 1.0, 0.3333, 0.4889], ["Ga", 0.1667, 0.6667, 0.4459], ["Ga", 0.3333, 1.0, 0.4459], ["Ga", 0.1667, 0.1667, 0.4459], ["Ga", 0.3333, 0.5, 0.4459], ["Ga", 0.5, 0.8333, 0.4459], ["Ga", 0.5, 0.3333, 0.4459], ["Ga", 0.6667, 0.6667, 0.4459], ["Ga", 0.8333, 1.0, 0.4459], ["Ga", 0.6667, 0.1667, 0.4459], ["Ga", 0.8333, 0.5, 0.4459], ["Ga", 0.0, 0.8333, 0.4459], ["Ga", 1.0, 0.3333, 0.4459], ["N", 0.0, 0.5, 0.4318], ["N", 0.1667, 0.8333, 0.4318], ["N", 0.0, 0.0, 0.4318], ["N", 0.1667, 0.3333, 0.4318], ["N", 0.3333, 0.6667, 0.4318], ["N", 0.3333, 0.1667, 0.4318], ["N", 0.5, 0.5, 0.4318], ["N", 0.6667, 0.8333, 0.4318], ["N", 0.5, 0.0, 0.4318], ["N", 0.6667, 0.3333, 0.4318], ["N", 0.8333, 0.6667, 0.4318], ["N", 0.8333, 0.1667, 0.4318], ["Ga", 0.0, 0.5, 0.3887], ["Ga", 0.1667, 0.8333, 0.3887], ["Ga", 0.0, 0.0, 0.3887], ["Ga", 0.1667, 0.3333, 0.3887], ["Ga", 0.3333, 0.6667, 0.3887], ["Ga", 0.3333, 0.1667, 0.3887], ["Ga", 0.5, 0.5, 0.3887], ["Ga", 0.6667, 0.8333, 0.3887], ["Ga", 0.5, 0.0, 0.3887], ["Ga", 0.6667, 0.3333, 0.3887], ["Ga", 0.8333, 0.6667, 0.3887], ["Ga", 0.8333, 0.1667, 0.3887], ["N", 0.1667, 0.6667, 0.3746], ["N", 0.3333, 1.0, 0.3746], ["N", 0.1667, 0.1667, 0.3746], ["N", 0.3333, 0.5, 0.3746], ["N", 0.5, 0.8333, 0.3746], ["N", 0.5, 0.3333, 0.3746], ["N", 0.6667, 0.6667, 0.3746], ["N", 0.8333, 1.0, 0.3746], ["N", 0.6667, 0.1667, 0.3746], ["N", 0.8333, 0.5, 0.3746], ["N", 0.0, 0.8333, 0.3746], ["N", 1.0, 0.3333, 0.3746], ["H", 0.3333, 1.0, 0.3522], ["H", 0.1667, 0.1667, 0.3522], ["H", 0.3333, 0.5, 0.3522], ["H", 0.5, 0.8333, 0.3522], ["H", 0.6667, 0.6667, 0.3522], ["H", 0.6667, 0.1667, 0.3522], ["H", 0.8333, 0.5, 0.3522], ["H", 0.0, 0.8333, 0.3522], ["H", 1.0, 0.3333, 0.3522], ["Ga", 0.0052, 0.4981, 0.9986], ["Ga", 0.17, 0.8322, 0.0005], ["Ga", 0.0089, 0.0069, 0.0005], ["Ga", 0.172, 0.337, 0.0022], ["Ga", 0.3394, 0.6694, 0.0], ["Ga", 0.3355, 0.1691, 0.0028], ["Ga", 0.5082, 0.4979, 1.0], ["Ga", 0.6691, 0.8329, 0.0005], ["Ga", 0.5027, 0.9991, 0.9981], ["Ga", 0.6677, 0.3281, 0.0006], ["Ga", 0.8375, 0.6656, 0.9995], ["Ga", 0.8398, 0.1666, 0.0009], ["N", 0.1691, 0.6652, 0.0137], ["N", 0.337, 0.0001, 0.0134], ["N", 0.1708, 0.1701, 0.0162], ["N", 0.3424, 0.5033, 0.0137], ["N", 0.5037, 0.8368, 0.0145], ["N", 0.505, 0.3317, 0.0157], ["N", 0.6725, 0.6671, 0.014], ["N", 0.8379, 0.9987, 0.0138], ["N", 0.6696, 0.1629, 0.0139], ["N", 0.8365, 0.4974, 0.0127], ["N", 0.0031, 0.8353, 0.0139], ["N", 0.0039, 0.335, 0.0154], ["Ga", 0.1667, 0.6659, 0.0568], ["Ga", 0.3344, 0.9997, 0.0569], ["Ga", 0.1668, 0.1669, 0.0582], ["Ga", 0.3351, 0.5009, 0.057], ["Ga", 0.5005, 0.8343, 0.057], ["Ga", 0.501, 0.3336, 0.0578], ["Ga", 0.6676, 0.6667, 0.0569], ["Ga", 0.8339, 0.9998, 0.057], ["Ga", 0.6666, 0.1656, 0.0569], ["Ga", 0.834, 0.4996, 0.0565], ["Ga", 0.0002, 0.8337, 0.0569], ["Ga", 0.0003, 0.3339, 0.0575], ["N", 0.0, 0.5, 0.0712], ["N", 0.1667, 0.8333, 0.0712], ["N", 0.0, 0.0, 0.0712], ["N", 0.1667, 0.3333, 0.0712], ["N", 0.3333, 0.6667, 0.0712], ["N", 0.3333, 0.1667, 0.0712], ["N", 0.5, 0.5, 0.0712], ["N", 0.6667, 0.8333, 0.0712], ["N", 0.5, 0.0, 0.0712], ["N", 0.6667, 0.3333, 0.0712], ["N", 0.8333, 0.6667, 0.0712], ["N", 0.8333, 0.1667, 0.0712], ["Ga", 0.0, 0.5, 0.1143], ["Ga", 0.1667, 0.8333, 0.1143], ["Ga", 0.0, 0.0, 0.1143], ["Ga", 0.1667, 0.3333, 0.1143], ["Ga", 0.3333, 0.6667, 0.1143], ["Ga", 0.3333, 0.1667, 0.1143], ["Ga", 0.5, 0.5, 0.1143], ["Ga", 0.6667, 0.8333, 0.1143], ["Ga", 0.5, 0.0, 0.1143], ["Ga", 0.6667, 0.3333, 0.1143], ["Ga", 0.8333, 0.6667, 0.1143], ["Ga", 0.8333, 0.1667, 0.1143], ["N", 0.1667, 0.6667, 0.1284], ["N", 0.3333, 1.0, 0.1284], ["N", 0.1667, 0.1667, 0.1284], ["N", 0.3333, 0.5, 0.1284], ["N", 0.5, 0.8333, 0.1284], ["N", 0.5, 0.3333, 0.1284], ["N", 0.6667, 0.6667, 0.1284], ["N", 0.8333, 1.0, 0.1284], ["N", 0.6667, 0.1667, 0.1284], ["N", 0.8333, 0.5, 0.1284], ["N", 0.0, 0.8333, 0.1284], ["N", 1.0, 0.3333, 0.1284], ["Ga", 0.1667, 0.6667, 0.1714], ["Ga", 0.3333, 1.0, 0.1714], ["Ga", 0.1667, 0.1667, 0.1714], ["Ga", 0.3333, 0.5, 0.1714], ["Ga", 0.5, 0.8333, 0.1714], ["Ga", 0.5, 0.3333, 0.1714], ["Ga", 0.6667, 0.6667, 0.1714], ["Ga", 0.8333, 1.0, 0.1714], ["Ga", 0.6667, 0.1667, 0.1714], ["Ga", 0.8333, 0.5, 0.1714], ["Ga", 0.0, 0.8333, 0.1714], ["Ga", 1.0, 0.3333, 0.1714], ["N", 0.0, 0.5, 0.1855], ["N", 0.1667, 0.8333, 0.1855], ["N", 0.0, 0.0, 0.1855], ["N", 0.1667, 0.3333, 0.1855], ["N", 0.3333, 0.6667, 0.1855], ["N", 0.3333, 0.1667, 0.1855], ["N", 0.5, 0.5, 0.1855], ["N", 0.6667, 0.8333, 0.1855], ["N", 0.5, 0.0, 0.1855], ["N", 0.6667, 0.3333, 0.1855], ["N", 0.8333, 0.6667, 0.1855], ["N", 0.8333, 0.1667, 0.1855], ["Ga", 0.0, 0.5, 0.2286], ["Ga", 0.1667, 0.8333, 0.2286], ["Ga", 0.0, 0.0, 0.2286], ["Ga", 0.1667, 0.3333, 0.2286], ["Ga", 0.3333, 0.6667, 0.2286], ["Ga", 0.3333, 0.1667, 0.2286], ["Ga", 0.5, 0.5, 0.2286], ["Ga", 0.6667, 0.8333, 0.2286], ["Ga", 0.5, 0.0, 0.2286], ["Ga", 0.6667, 0.3333, 0.2286], ["Ga", 0.8333, 0.6667, 0.2286], ["Ga", 0.8333, 0.1667, 0.2286], ["N", 0.1667, 0.6667, 0.2426], ["N", 0.3333, 1.0, 0.2426], ["N", 0.1667, 0.1667, 0.2426], ["N", 0.3333, 0.5, 0.2426], ["N", 0.5, 0.8333, 0.2426], ["N", 0.5, 0.3333, 0.2426], ["N", 0.6667, 0.6667, 0.2426], ["N", 0.8333, 1.0, 0.2426], ["N", 0.6667, 0.1667, 0.2426], ["N", 0.8333, 0.5, 0.2426], ["N", 0.0, 0.8333, 0.2426], ["N", 1.0, 0.3333, 0.2426], ["H", 0.3333, 1.0, 0.2651], ["H", 0.1667, 0.1667, 0.2651], ["H", 0.3333, 0.5, 0.2651], ["H", 0.5, 0.8333, 0.2651], ["H", 0.6667, 0.6667, 0.2651], ["H", 0.6667, 0.1667, 0.2651], ["H", 0.8333, 0.5, 0.2651], ["H", 0.0, 0.8333, 0.2651], ["H", 1.0, 0.3333, 0.2651], ["O", 0.3289, 0.2171, 0.7443], ["Be", 0.9008, 0.0505, 0.8583], ["O", 0.7127, 0.5669, 0.7331], ["La", 0.9216, 0.051, 0.6916], ["La", 0.3792, 0.8814, 0.6967], ["La", 0.2828, 0.019, 0.9262], ["O", 0.4188, 0.0987, 0.8766], ["O", 0.5101, 0.0084, 0.956], ["Be", 0.8339, 0.7299, 0.7237], ["O", 0.5075, 0.7406, 0.7635], ["O", 0.2836, 0.5779, 0.7972], ["Be", 0.5067, 0.7991, 0.9471], ["O", 0.9442, 0.8302, 0.7521], ["O", 0.6373, 0.2906, 0.9597], ["La", 0.8998, 0.3147, 0.8589], ["Be", 0.1855, 0.1239, 0.7281], ["La", 0.5677, 0.4986, 0.7785], ["Be", 0.8291, 0.8422, 0.7706], ["O", 0.1765, 0.3086, 0.6591], ["O", 0.3857, 0.4847, 0.7419], ["O", 0.5093, 0.5643, 0.6546], ["O", 0.2015, 0.2059, 0.9139], ["O", 0.8447, 0.6601, 0.6548], ["O", 0.6115, 0.2849, 0.7685], ["La", 0.2786, 0.9078, 0.8238], ["Be", 0.1678, 0.5546, 0.8194], ["O", 0.1061, 0.114, 0.7906], ["La", 0.8788, 0.4772, 0.7405], ["O", 0.1593, 0.3298, 0.9616], ["Be", 0.9806, 0.7385, 0.6721], ["La", 0.8335, 0.459, 0.9226], ["Be", 0.8306, 0.317, 0.6707], ["O", 0.2758, 0.7662, 0.8883], ["O", 0.647, 0.8194, 0.9606], ["La", 0.2302, 0.3293, 0.8371], ["O", 0.3605, 0.6943, 0.9603], ["O", 0.715, 0.1646, 0.9167], ["Be", 0.1173, 0.6863, 0.8724], ["O", 0.004, 0.3037, 0.9156], ["O", 0.9802, 0.4539, 0.6562], ["O", 0.6582, 0.9784, 0.7017], ["O", 0.6307, 0.0735, 0.7933], ["O", 0.4188, 0.3248, 0.8663], ["O", 0.9164, 0.9507, 0.8373], ["O", 0.8784, 0.3211, 0.7041], ["O", 0.0682, 0.1618, 0.7362], ["O", 0.0101, 0.986, 0.6554], ["O", 0.1716, 0.6676, 0.8392], ["O", 0.4855, 0.7035, 0.7035], ["Be", 0.0679, 0.0044, 0.8191], ["Be", 0.9978, 0.0743, 0.7655], ["O", 0.464, 0.0441, 0.7368], ["La", 0.7118, 0.1068, 0.7457], ["Be", 0.2775, 0.1772, 0.782], ["O", 0.0313, 0.1941, 0.8666], ["O", 0.0584, 0.7917, 0.8686], ["Be", 0.3187, 0.7061, 0.8578], ["O", 0.9024, 0.0472, 0.9138], ["La", 0.2276, 0.567, 0.9191], ["Be", 0.0094, 0.792, 0.9494], ["Be", 0.439, 0.5773, 0.8804], ["O", 0.3099, 0.8084, 0.7764], ["O", 0.8644, 0.1913, 0.9612], ["Be", 0.3386, 0.1588, 0.8596], ["La", 0.5527, 0.9626, 0.8867], ["Be", 0.6524, 0.0075, 0.6669], ["Be", 0.9709, 0.7742, 0.8955], ["O", 0.8024, 0.1476, 0.6573], ["La", 0.6436, 0.6553, 0.9257], ["O", 0.0154, 0.4748, 0.9579], ["O", 0.3552, 0.3285, 0.797], ["Be", 0.2892, 0.2685, 0.6699], ["Be", 0.0104, 0.7802, 0.7772], ["La", 0.8496, 0.7122, 0.8397], ["Be", 0.46, 0.6463, 0.7358], ["O", 0.2157, 0.0875, 0.8395], ["O", 0.4543, 0.8383, 0.8422], ["Be", 0.3634, 0.3323, 0.9058], ["O", 0.5103, 0.0014, 0.6576], ["O", 0.0243, 0.6518, 0.7721], ["Be", 0.6439, 0.8258, 0.698], ["Be", 0.5505, 0.4734, 0.8559], ["O", 0.3984, 0.4867, 0.9093], ["Be", 0.1886, 0.2093, 0.9504], ["O", 0.9048, 0.3086, 0.7642], ["O", 0.0499, 0.8552, 0.807], ["O", 0.2013, 0.848, 0.7349], ["O", 0.3912, 0.349, 0.6943], ["O", 0.639, 0.4753, 0.8296], ["La", 0.6616, 0.9023, 0.8131], ["Be", 0.4581, 0.1637, 0.7569], ["Be", 0.5283, 0.2639, 0.8867], ["O", 0.7734, 0.816, 0.7076], ["Be", 0.373, 0.7118, 0.7795], ["O", 0.3361, 0.2006, 0.9624], ["La", 0.6424, 0.5018, 0.6826], ["O", 0.8654, 0.6729, 0.9587], ["Be", 0.8518, 0.1534, 0.9267], ["O", 0.3105, 0.5607, 0.8645], ["O", 0.6334, 0.8422, 0.6581], ["O", 0.6822, 0.3476, 0.8752], ["O", 0.0205, 0.8807, 0.9208], ["O", 0.5823, 0.6156, 0.8673], ["O", 0.7477, 0.3138, 0.8221], ["Be", 0.502, 0.3212, 0.9511], ["Be", 0.6373, 0.1535, 0.9464], ["Be", 0.3293, 0.9428, 0.758], ["O", 0.3367, 0.0639, 0.7813], ["O", 0.2887, 0.137, 0.6572], ["O", 0.1308, 0.005, 0.7051], ["O", 0.8364, 0.9863, 0.7693], ["O", 0.7414, 0.7319, 0.7941], ["O", 0.141, 0.8408, 0.6604], ["Be", 0.977, 0.99, 0.9318], ["O", 0.7, 0.3407, 0.6602], ["Be", 0.048, 0.1942, 0.9018], ["O", 0.5126, 0.7717, 0.9129], ["Be", 0.6803, 0.371, 0.8415], ["La", 0.136, 0.3872, 0.767], ["Be", 0.0137, 0.3252, 0.9513], ["Be", 0.3704, 0.3554, 0.7263], ["Be", 0.0738, 0.8559, 0.7224], ["O", 0.7582, 0.0491, 0.8563], ["La", 0.1467, 0.4764, 0.6869], ["O", 0.1569, 0.8357, 0.96], ["Be", 0.1684, 0.709, 0.7545], ["Be", 0.1519, 0.9968, 0.669], ["O", 0.4797, 0.291, 0.9169], ["O", 0.1559, 0.5764, 0.7345], ["O", 0.9589, 0.7188, 0.7057], ["O", 0.0157, 0.5387, 0.8892], ["Be", 0.6645, 0.228, 0.7957], ["O", 0.5466, 0.4759, 0.9615], ["O", 0.0568, 0.0503, 0.9608], ["O", 0.33, 0.6686, 0.6585], ["O", 0.0665, 0.3943, 0.8213], ["Be", 0.4787, 0.6798, 0.6675], ["O", 0.8239, 0.6495, 0.8968]]}, "structure_after_r2scan": {"lattice_angstrom": [[9.567, 5.524, 0.0], [-9.567, 5.524, 0.0], [0.0, 0.0, 45.454]], "sites_fractional": [["Ga", 0.9931, 0.4955, 0.6169], ["Ga", 0.1601, 0.8345, 0.6189], ["Ga", 0.9974, 0.9977, 0.6138], ["Ga", 0.1619, 0.327, 0.6177], ["Ga", 0.3269, 0.6672, 0.6169], ["Ga", 0.328, 0.1643, 0.6171], ["Ga", 0.4966, 0.5096, 0.6159], ["Ga", 0.662, 0.8325, 0.6174], ["Ga", 0.4949, 0.9991, 0.6168], ["Ga", 0.6682, 0.333, 0.6199], ["Ga", 0.8328, 0.6663, 0.6156], ["Ga", 0.8271, 0.1657, 0.6158], ["N", 0.1599, 0.6673, 0.6044], ["N", 0.3281, 0.9979, 0.6037], ["N", 0.1647, 0.1666, 0.6017], ["N", 0.3246, 0.4982, 0.603], ["N", 0.4948, 0.8316, 0.6026], ["N", 0.499, 0.3368, 0.606], ["N", 0.6676, 0.6706, 0.6022], ["N", 0.8289, 0.999, 0.603], ["N", 0.6608, 0.1669, 0.6026], ["N", 0.8294, 0.4969, 0.6025], ["N", 0.9984, 0.8316, 0.6015], ["N", 0.9977, 0.3299, 0.6031], ["Ga", 0.1656, 0.6672, 0.5608], ["Ga", 0.3323, 0.9992, 0.5605], ["Ga", 0.1669, 0.1675, 0.5595], ["Ga", 0.3316, 0.4995, 0.5602], ["Ga", 0.4995, 0.8332, 0.5601], ["Ga", 0.5008, 0.3339, 0.5613], ["Ga", 0.6675, 0.668, 0.5598], ["Ga", 0.8322, 0.9996, 0.56], ["Ga", 0.6657, 0.1672, 0.5601], ["Ga", 0.8325, 0.4991, 0.5601], ["Ga", 0.0003, 0.8326, 0.5595], ["Ga", 0.0003, 0.3329, 0.5602], ["N", 0.0, 0.5, 0.5461], ["N", 0.1667, 0.8333, 0.5461], ["N", 0.0, 0.0, 0.5461], ["N", 0.1667, 0.3333, 0.5461], ["N", 0.3333, 0.6667, 0.5461], ["N", 0.3333, 0.1667, 0.5461], ["N", 0.5, 0.5, 0.5461], ["N", 0.6667, 0.8333, 0.5461], ["N", 0.5, 0.0, 0.5461], ["N", 0.6667, 0.3333, 0.5461], ["N", 0.8333, 0.6667, 0.5461], ["N", 0.8333, 0.1667, 0.5461], ["Ga", 0.0, 0.5, 0.503], ["Ga", 0.1667, 0.8333, 0.503], ["Ga", 0.0, 0.0, 0.503], ["Ga", 0.1667, 0.3333, 0.503], ["Ga", 0.3333, 0.6667, 0.503], ["Ga", 0.3333, 0.1667, 0.503], ["Ga", 0.5, 0.5, 0.503], ["Ga", 0.6667, 0.8333, 0.503], ["Ga", 0.5, 0.0, 0.503], ["Ga", 0.6667, 0.3333, 0.503], ["Ga", 0.8333, 0.6667, 0.503], ["Ga", 0.8333, 0.1667, 0.503], ["N", 0.1667, 0.6667, 0.4889], ["N", 0.3333, 1.0, 0.4889], ["N", 0.1667, 0.1667, 0.4889], ["N", 0.3333, 0.5, 0.4889], ["N", 0.5, 0.8333, 0.4889], ["N", 0.5, 0.3333, 0.4889], ["N", 0.6667, 0.6667, 0.4889], ["N", 0.8333, 1.0, 0.4889], ["N", 0.6667, 0.1667, 0.4889], ["N", 0.8333, 0.5, 0.4889], ["N", 0.0, 0.8333, 0.4889], ["N", 1.0, 0.3333, 0.4889], ["Ga", 0.1667, 0.6667, 0.4459], ["Ga", 0.3333, 1.0, 0.4459], ["Ga", 0.1667, 0.1667, 0.4459], ["Ga", 0.3333, 0.5, 0.4459], ["Ga", 0.5, 0.8333, 0.4459], ["Ga", 0.5, 0.3333, 0.4459], ["Ga", 0.6667, 0.6667, 0.4459], ["Ga", 0.8333, 1.0, 0.4459], ["Ga", 0.6667, 0.1667, 0.4459], ["Ga", 0.8333, 0.5, 0.4459], ["Ga", 0.0, 0.8333, 0.4459], ["Ga", 1.0, 0.3333, 0.4459], ["N", 0.0, 0.5, 0.4318], ["N", 0.1667, 0.8333, 0.4318], ["N", 0.0, 0.0, 0.4318], ["N", 0.1667, 0.3333, 0.4318], ["N", 0.3333, 0.6667, 0.4318], ["N", 0.3333, 0.1667, 0.4318], ["N", 0.5, 0.5, 0.4318], ["N", 0.6667, 0.8333, 0.4318], ["N", 0.5, 0.0, 0.4318], ["N", 0.6667, 0.3333, 0.4318], ["N", 0.8333, 0.6667, 0.4318], ["N", 0.8333, 0.1667, 0.4318], ["Ga", 0.0, 0.5, 0.3887], ["Ga", 0.1667, 0.8333, 0.3887], ["Ga", 0.0, 0.0, 0.3887], ["Ga", 0.1667, 0.3333, 0.3887], ["Ga", 0.3333, 0.6667, 0.3887], ["Ga", 0.3333, 0.1667, 0.3887], ["Ga", 0.5, 0.5, 0.3887], ["Ga", 0.6667, 0.8333, 0.3887], ["Ga", 0.5, 0.0, 0.3887], ["Ga", 0.6667, 0.3333, 0.3887], ["Ga", 0.8333, 0.6667, 0.3887], ["Ga", 0.8333, 0.1667, 0.3887], ["N", 0.1667, 0.6667, 0.3746], ["N", 0.3333, 1.0, 0.3746], ["N", 0.1667, 0.1667, 0.3746], ["N", 0.3333, 0.5, 0.3746], ["N", 0.5, 0.8333, 0.3746], ["N", 0.5, 0.3333, 0.3746], ["N", 0.6667, 0.6667, 0.3746], ["N", 0.8333, 1.0, 0.3746], ["N", 0.6667, 0.1667, 0.3746], ["N", 0.8333, 0.5, 0.3746], ["N", 0.0, 0.8333, 0.3746], ["N", 1.0, 0.3333, 0.3746], ["H", 0.3333, 1.0, 0.3522], ["H", 0.1667, 0.1667, 0.3522], ["H", 0.3333, 0.5, 0.3522], ["H", 0.5, 0.8333, 0.3522], ["H", 0.6667, 0.6667, 0.3522], ["H", 0.6667, 0.1667, 0.3522], ["H", 0.8333, 0.5, 0.3522], ["H", 0.0, 0.8333, 0.3522], ["H", 1.0, 0.3333, 0.3522], ["Ga", 0.0041, 0.4995, 0.9989], ["Ga", 0.1696, 0.8329, 0.9996], ["Ga", 0.0082, 0.0076, 0.0007], ["Ga", 0.1705, 0.3375, 0.0024], ["Ga", 0.3405, 0.6719, 0.0001], ["Ga", 0.3344, 0.1687, 0.0021], ["Ga", 0.5071, 0.4977, 0.0001], ["Ga", 0.6695, 0.8336, 0.0009], ["Ga", 0.5057, 0.9985, 0.9986], ["Ga", 0.6655, 0.3273, 0.0008], ["Ga", 0.836, 0.665, 0.9998], ["Ga", 0.8382, 0.1677, 0.0012], ["N", 0.1689, 0.6667, 0.0136], ["N", 0.3378, 0.0001, 0.0127], ["N", 0.1709, 0.1708, 0.0161], ["N", 0.3414, 0.504, 0.0136], ["N", 0.5047, 0.8366, 0.0153], ["N", 0.503, 0.3311, 0.0157], ["N", 0.6716, 0.6668, 0.0142], ["N", 0.8383, 0.001, 0.0139], ["N", 0.6692, 0.1637, 0.0145], ["N", 0.8349, 0.497, 0.013], ["N", 0.0031, 0.8358, 0.0136], ["N", 0.0027, 0.3354, 0.0153], ["Ga", 0.1667, 0.6663, 0.0567], ["Ga", 0.3344, 0.9997, 0.0565], ["Ga", 0.167, 0.1671, 0.0581], ["Ga", 0.335, 0.5011, 0.0568], ["Ga", 0.5005, 0.8342, 0.0574], ["Ga", 0.5006, 0.3334, 0.0578], ["Ga", 0.6674, 0.6667, 0.057], ["Ga", 0.8339, 0.0001, 0.057], ["Ga", 0.6664, 0.1657, 0.0571], ["Ga", 0.8337, 0.4994, 0.0565], ["Ga", 0.0002, 0.8337, 0.0568], ["Ga", 0.0, 0.3339, 0.0576], ["N", 0.0, 0.5, 0.0712], ["N", 0.1667, 0.8333, 0.0712], ["N", 0.0, 0.0, 0.0712], ["N", 0.1667, 0.3333, 0.0712], ["N", 0.3333, 0.6667, 0.0712], ["N", 0.3333, 0.1667, 0.0712], ["N", 0.5, 0.5, 0.0712], ["N", 0.6667, 0.8333, 0.0712], ["N", 0.5, 0.0, 0.0712], ["N", 0.6667, 0.3333, 0.0712], ["N", 0.8333, 0.6667, 0.0712], ["N", 0.8333, 0.1667, 0.0712], ["Ga", 0.0, 0.5, 0.1143], ["Ga", 0.1667, 0.8333, 0.1143], ["Ga", 0.0, 0.0, 0.1143], ["Ga", 0.1667, 0.3333, 0.1143], ["Ga", 0.3333, 0.6667, 0.1143], ["Ga", 0.3333, 0.1667, 0.1143], ["Ga", 0.5, 0.5, 0.1143], ["Ga", 0.6667, 0.8333, 0.1143], ["Ga", 0.5, 0.0, 0.1143], ["Ga", 0.6667, 0.3333, 0.1143], ["Ga", 0.8333, 0.6667, 0.1143], ["Ga", 0.8333, 0.1667, 0.1143], ["N", 0.1667, 0.6667, 0.1284], ["N", 0.3333, 1.0, 0.1284], ["N", 0.1667, 0.1667, 0.1284], ["N", 0.3333, 0.5, 0.1284], ["N", 0.5, 0.8333, 0.1284], ["N", 0.5, 0.3333, 0.1284], ["N", 0.6667, 0.6667, 0.1284], ["N", 0.8333, 1.0, 0.1284], ["N", 0.6667, 0.1667, 0.1284], ["N", 0.8333, 0.5, 0.1284], ["N", 0.0, 0.8333, 0.1284], ["N", 1.0, 0.3333, 0.1284], ["Ga", 0.1667, 0.6667, 0.1714], ["Ga", 0.3333, 1.0, 0.1714], ["Ga", 0.1667, 0.1667, 0.1714], ["Ga", 0.3333, 0.5, 0.1714], ["Ga", 0.5, 0.8333, 0.1714], ["Ga", 0.5, 0.3333, 0.1714], ["Ga", 0.6667, 0.6667, 0.1714], ["Ga", 0.8333, 1.0, 0.1714], ["Ga", 0.6667, 0.1667, 0.1714], ["Ga", 0.8333, 0.5, 0.1714], ["Ga", 0.0, 0.8333, 0.1714], ["Ga", 1.0, 0.3333, 0.1714], ["N", 0.0, 0.5, 0.1855], ["N", 0.1667, 0.8333, 0.1855], ["N", 0.0, 0.0, 0.1855], ["N", 0.1667, 0.3333, 0.1855], ["N", 0.3333, 0.6667, 0.1855], ["N", 0.3333, 0.1667, 0.1855], ["N", 0.5, 0.5, 0.1855], ["N", 0.6667, 0.8333, 0.1855], ["N", 0.5, 0.0, 0.1855], ["N", 0.6667, 0.3333, 0.1855], ["N", 0.8333, 0.6667, 0.1855], ["N", 0.8333, 0.1667, 0.1855], ["Ga", 0.0, 0.5, 0.2286], ["Ga", 0.1667, 0.8333, 0.2286], ["Ga", 0.0, 0.0, 0.2286], ["Ga", 0.1667, 0.3333, 0.2286], ["Ga", 0.3333, 0.6667, 0.2286], ["Ga", 0.3333, 0.1667, 0.2286], ["Ga", 0.5, 0.5, 0.2286], ["Ga", 0.6667, 0.8333, 0.2286], ["Ga", 0.5, 0.0, 0.2286], ["Ga", 0.6667, 0.3333, 0.2286], ["Ga", 0.8333, 0.6667, 0.2286], ["Ga", 0.8333, 0.1667, 0.2286], ["N", 0.1667, 0.6667, 0.2426], ["N", 0.3333, 1.0, 0.2426], ["N", 0.1667, 0.1667, 0.2426], ["N", 0.3333, 0.5, 0.2426], ["N", 0.5, 0.8333, 0.2426], ["N", 0.5, 0.3333, 0.2426], ["N", 0.6667, 0.6667, 0.2426], ["N", 0.8333, 1.0, 0.2426], ["N", 0.6667, 0.1667, 0.2426], ["N", 0.8333, 0.5, 0.2426], ["N", 0.0, 0.8333, 0.2426], ["N", 1.0, 0.3333, 0.2426], ["H", 0.3333, 1.0, 0.2651], ["H", 0.1667, 0.1667, 0.2651], ["H", 0.3333, 0.5, 0.2651], ["H", 0.5, 0.8333, 0.2651], ["H", 0.6667, 0.6667, 0.2651], ["H", 0.6667, 0.1667, 0.2651], ["H", 0.8333, 0.5, 0.2651], ["H", 0.0, 0.8333, 0.2651], ["H", 1.0, 0.3333, 0.2651], ["O", 0.2777, 0.2361, 0.7453], ["Be", 0.8904, 0.0649, 0.8568], ["O", 0.7168, 0.5842, 0.7322], ["La", 0.9158, 0.0597, 0.6874], ["La", 0.3967, 0.8993, 0.7005], ["La", 0.2619, 0.0156, 0.9227], ["O", 0.4085, 0.1042, 0.8762], ["O", 0.5358, 0.0004, 0.957], ["Be", 0.8351, 0.7504, 0.7242], ["O", 0.4948, 0.7718, 0.7599], ["O", 0.2771, 0.6018, 0.7958], ["Be", 0.5171, 0.8349, 0.9486], ["O", 0.9235, 0.8451, 0.7542], ["O", 0.6308, 0.2839, 0.9603], ["La", 0.9075, 0.3373, 0.861], ["Be", 0.1492, 0.1345, 0.7284], ["La", 0.5657, 0.496, 0.7783], ["Be", 0.8037, 0.8457, 0.7725], ["O", 0.1698, 0.3102, 0.6596], ["O", 0.3881, 0.505, 0.7421], ["O", 0.5102, 0.5705, 0.6543], ["O", 0.1967, 0.2093, 0.9138], ["O", 0.8431, 0.6636, 0.6555], ["O", 0.6446, 0.3275, 0.7689], ["La", 0.2611, 0.9157, 0.8246], ["Be", 0.1688, 0.57, 0.8203], ["O", 0.0945, 0.1226, 0.7901], ["La", 0.8824, 0.4993, 0.7398], ["O", 0.1492, 0.3274, 0.962], ["Be", 0.9786, 0.752, 0.6723], ["La", 0.8168, 0.4613, 0.9235], ["Be", 0.8307, 0.3243, 0.671], ["O", 0.2657, 0.7851, 0.8898], ["O", 0.6519, 0.8271, 0.9612], ["La", 0.2274, 0.3389, 0.8394], ["O", 0.3664, 0.7097, 0.9608], ["O", 0.7187, 0.1781, 0.9155], ["Be", 0.106, 0.698, 0.8739], ["O", 0.0031, 0.3105, 0.9162], ["O", 0.9798, 0.4577, 0.6566], ["O", 0.6542, 0.9878, 0.7004], ["O", 0.6301, 0.1157, 0.7906], ["O", 0.4178, 0.3313, 0.8661], ["O", 0.9045, 0.9636, 0.8365], ["O", 0.8782, 0.3257, 0.7049], ["O", 0.019, 0.1538, 0.7358], ["O", 0.0091, 0.9891, 0.6536], ["O", 0.1609, 0.6764, 0.8408], ["O", 0.4867, 0.7128, 0.7023], ["Be", 0.0546, 0.0155, 0.8188], ["Be", 0.9767, 0.0717, 0.7665], ["O", 0.4847, 0.0588, 0.7407], ["La", 0.734, 0.1247, 0.7432], ["Be", 0.273, 0.1963, 0.7801], ["O", 0.0234, 0.2019, 0.867], ["O", 0.0431, 0.7991, 0.8692], ["Be", 0.3096, 0.7234, 0.8593], ["O", 0.8979, 0.0546, 0.9141], ["La", 0.2262, 0.5874, 0.9207], ["Be", 0.0011, 0.792, 0.9497], ["Be", 0.4296, 0.5849, 0.8802], ["O", 0.3023, 0.8337, 0.7771], ["O", 0.8435, 0.1971, 0.9609], ["Be", 0.3336, 0.168, 0.8589], ["La", 0.5518, 0.9805, 0.8869], ["Be", 0.6483, 0.0137, 0.6657], ["Be", 0.9518, 0.7734, 0.8959], ["O", 0.7976, 0.1556, 0.6565], ["La", 0.6281, 0.6599, 0.9267], ["O", 0.0122, 0.4794, 0.9582], ["O", 0.3402, 0.348, 0.7967], ["Be", 0.2851, 0.2738, 0.6707], ["Be", 0.9982, 0.7987, 0.777], ["La", 0.8298, 0.725, 0.8405], ["Be", 0.4601, 0.6639, 0.7353], ["O", 0.206, 0.0987, 0.84], ["O", 0.4416, 0.8551, 0.8428], ["Be", 0.3589, 0.3396, 0.907], ["O", 0.5046, 0.0034, 0.6573], ["O", 0.022, 0.678, 0.7703], ["Be", 0.6431, 0.8356, 0.6965], ["Be", 0.5455, 0.479, 0.8553], ["O", 0.3872, 0.4924, 0.9089], ["Be", 0.1816, 0.2092, 0.9506], ["O", 0.8893, 0.3285, 0.7703], ["O", 0.037, 0.8674, 0.8073], ["O", 0.2103, 0.881, 0.7343], ["O", 0.385, 0.3584, 0.6949], ["O", 0.635, 0.4799, 0.8296], ["La", 0.6428, 0.9254, 0.812], ["Be", 0.5225, 0.1624, 0.7718], ["Be", 0.5212, 0.272, 0.8858], ["O", 0.7732, 0.8317, 0.7069], ["Be", 0.3623, 0.7337, 0.7774], ["O", 0.33, 0.1981, 0.9617], ["La", 0.636, 0.5038, 0.6837], ["O", 0.8596, 0.6698, 0.9589], ["Be", 0.8517, 0.1641, 0.9253], ["O", 0.3029, 0.5788, 0.8659], ["O", 0.6377, 0.8541, 0.6574], ["O", 0.6751, 0.3484, 0.8743], ["O", 0.0025, 0.8782, 0.9216], ["O", 0.5687, 0.6192, 0.866], ["O", 0.7836, 0.3562, 0.8226], ["Be", 0.4961, 0.3175, 0.951], ["Be", 0.6636, 0.1575, 0.9487], ["Be", 0.3362, 0.9754, 0.7584], ["O", 0.3564, 0.1002, 0.782], ["O", 0.2897, 0.1466, 0.657], ["O", 0.1234, 0.0268, 0.704], ["O", 0.8163, 0.9928, 0.7729], ["O", 0.7129, 0.7336, 0.7951], ["O", 0.1384, 0.8504, 0.6604], ["Be", 0.963, 0.9901, 0.9327], ["O", 0.699, 0.3461, 0.6605], ["Be", 0.0434, 0.1985, 0.9019], ["O", 0.5144, 0.7922, 0.9136], ["Be", 0.6873, 0.3831, 0.8409], ["La", 0.1425, 0.397, 0.7696], ["Be", 0.0094, 0.333, 0.9513], ["Be", 0.3571, 0.3688, 0.7267], ["Be", 0.0884, 0.8824, 0.7186], ["O", 0.7501, 0.0672, 0.855], ["La", 0.1485, 0.487, 0.6877], ["O", 0.1515, 0.8371, 0.9589], ["Be", 0.1668, 0.7346, 0.754], ["Be", 0.151, 0.0079, 0.6679], ["O", 0.4781, 0.3012, 0.9167], ["O", 0.1577, 0.6006, 0.734], ["O", 0.9647, 0.7444, 0.7063], ["O", 0.0083, 0.5542, 0.892], ["Be", 0.7476, 0.291, 0.7915], ["O", 0.5418, 0.4739, 0.9614], ["O", 0.0493, 0.0521, 0.9609], ["O", 0.3278, 0.6686, 0.6581], ["O", 0.0748, 0.4081, 0.8219], ["Be", 0.4741, 0.6814, 0.6674], ["O", 0.8042, 0.6508, 0.8967]]}, "definitions": "The barrier for holes is the channel's valence edge less the insulator's, and that for electrons is the insulator's conduction edge less the channel's. By our own rule, the glass's valence edge passes over one filled level for every 20 anions, which in oxides usually puts it 0.2 to 0.7 eV under the highest, and with nitrogen can put it further. Its conduction edge passes over up to as many empty levels that are spread over fewer than ten atoms.", "run_times": ["r²SCAN and HSE06 on the channel's crystal (4 atoms): 11 s on 16 vCPUs (Intel Xeon).", "melt, quench and vibrations of the glass with PET-MAD, 6 runs (129 atoms): 2,774 to 3,009 s each on 4 vCPUs (AMD EPYC).", "r²SCAN relaxation of the glass in the DFT code, 6 runs (129 atoms): 213 to 464 s each on 16 vCPUs (AMD EPYC, Intel Xeon).", "levels of the glass in the DFT code, once with HSE06 and twice with dielectric-dependent PBE0, 6 runs (129 atoms): 229 to 921 s each on 16 vCPUs (AMD EPYC, Intel Xeon).", "melt and quench of the insulator on the channel with PET-MAD, 10 runs (306 atoms): 874 to 2,313 s each on 16 vCPUs (AMD EPYC, Intel Xeon).", "r²SCAN relaxation of the stack in the DFT code, 10 runs (396 atoms): 317 to 1,537 s each on 16 vCPUs (AMD EPYC, Intel Xeon)."]}